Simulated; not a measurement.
{"formula": "EuYF5", "space_group": "C2/c", "property": "refractive index and optical absorption", "method": {"name": "r²SCAN by independent particles, moved to HSE06's gap, without excitons, local fields, phonons or spin–orbit coupling", "program": "dft", "known_error": "We have no test on magnets, and in our tests on 54 other crystals with direct gaps over 1.2 eV, it missed the refractive index measured below the gap by 3% on average."}, "notes": ["The onsets share the error of HSE06's gap. In our tests on three rock-salt chalcogenides of divalent europium, HSE06's gap was 1 to 1.5 eV narrower than the measured one, and we have no test on its other compounds.", "The remaining notes are on the crystal's structure and ground state.", "r²SCAN can make the volume of a compound of divalent Eu 5% too small.", "r²SCAN puts europium's filled 4f states too high, so the real gap may be much wider than r²SCAN's.", "r²SCAN can choose the wrong magnetic order, or give one to a crystal that really has none."], "caution": "Some of these results are doubtful; see the notes after them.", "structure": {"cell": {"a": 4.298, "b": 15.658, "c": 5.67, "beta": 93.07}, "sites": [["Eu", "4e", 0, 0.1759, 0.25], ["Y", "4e", 0, 0.4236, 0.25], ["F", "4e", 0, 0.8757, 0.25], ["F", "8f", 0.0094, 0.3102, 0.0008], ["F", "8f", 0.2346, 0.4617, 0.6027]], "relaxed_in": "r²SCAN", "starting_structure": "a guess, made by putting other elements into another crystal's structure, and relaxing or resizing it with learned potentials"}, "values": {"refractive_index_at_long_wavelengths": 1.58, "electronic_permittivity": 2.51, "refractive_index_at_589_nm": 1.6, "refractive_index_at_589_nm_by_polarisation": {"at 15° from a": 1.59, "at 12° from c": 1.6, "along b": 1.61}, "birefringence_at_long_wavelengths": 0.014, "birefringence_at_589_nm": 0.015, "abbe_number": 39, "onset_of_direct_absorption_at_1_per_μm_eV": 3.87, "onset_above_band_gap_eV": 0.22, "onset_of_direct_absorption_at_10_per_μm_eV": 4.27, "direct_absorption_at_589_nm_per_μm": 0, "efficiency_of_an_ideal_solar_cell_0.5_μm_thick_by_direct_absorption_percent": 0.2}, "ground_state": {"method": "r²SCAN", "program": "dft", "energy_above_hull_meV_per_atom": 0, "magnetic_order": "ferromagnetic", "kind_of_order_is_decided_in_this_method": false}, "notes_on_the_results": {"notes": ["Every transition is moved up by 2.30 eV, which makes the least direct gap 3.66 eV, as in HSE06. That is also its band gap, to within 0.02 eV.", "The transition across r²SCAN's least direct gap, at Γ, is forbidden or nearly so: its Kane energy 2|p|²/m is under 0.01 eV. No transition at that point up to 3.0 eV higher has a mean Kane energy of 1 eV.", "The polarisations' onsets lie close together: their spread, from where one reaches 1 per μm to where all do, is 0.03 eV.", "Up to 11 eV, the mean ε₂, smoothed by 0.1 eV, has peaks of 0.66 at 4.2 eV and 0.69 at 5.8 eV.", "The shift exceeds the gap that it corrects, so the strength of the absorption near the edge is uncertain. Where that absorption is strong, the index is uncertain too, even at long wavelengths. In a magnet one shift for all transitions is crude, and those within an ion's own shell, which colour many such crystals, are missing. r²SCAN misplaces the f levels of Eu, so the transitions from or to them are unreliable.", "The remaining notes are on the crystal's structure and ground state.", "The magnetic order is undecided, since the lowest states are too close to rank with confidence.", "The gap depends on the order: in r²SCAN and on the same k-points, another state, with opposed spins and no net moment, has a gap that is 0.09 eV wider."]}, "run_times": {"this_property": ["HSE06 single point with band energies (14 atoms, 36 k-points, bands at 6 k-points, spin-polarised): 83 s on 16 vCPUs (Intel Xeon).", "r²SCAN single point with independent-particle optics (14 atoms, 240 k-points, 120-point k-mesh for the optics, 146 bands, k·p interpolation between the k-points, spin-polarised): 48 s on 16 vCPUs (Intel Xeon).", "r²SCAN single point with independent-particle optics (14 atoms, 240 k-points, 1 k-point for the optics, 53 empty bands, spin-polarised): 60 s on 16 vCPUs (Intel Xeon).", "Together these used 51 vCPU-minutes."]}}